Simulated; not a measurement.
{"material": "Hg₀.₁₈₇₅Cd₀.₆₈₇₅Mg₀.₁₂₅Se/In₀.₁₂₅Al₀.₁₂₅Ga₀.₇₅Sb on GaSb(110)", "family": "junctions between semiconductors of different families", "design": {"substrate": "GaSb", "face": "110", "first": "Hg0.1875Cd0.6875Mg0.125Se", "second": "In0.125Al0.125Ga0.75Sb"}, "junction": "Hg₀.₁₈₇₅Cd₀.₆₈₇₅Mg₀.₁₂₅Se/In₀.₁₂₅Al₀.₁₂₅Ga₀.₇₅Sb on GaSb(110)", "substrate": "GaSb", "face": "110", "method": "VASP. Each layer is strained to the substrate's lattice and relaxed in r²SCAN+rVV10. Its band edges are HSE06's, plus the shift that spin–orbit coupling gives the valence edge in r²SCAN. A superlattice of the two, relaxed in r²SCAN, lines them up. An alloy's conduction edge is the centre of its lowest unfolded valley. Its valence edge comes from the centre of its cell's three top levels, split again by the standard three-band formula, with its parents' calculated splitting under this strain and the cell's own strength of spin–orbit coupling.", "check_against_measurements": {"summary": "Against 14 measured junctions between families, the barrier for holes missed by 0.38 eV on average and by up to 0.75. Ten have germanium or its tin alloy as one side, six of them from one laboratory, and all ten steps came out too large in size. Only two join a III–V to a II–VI, and both came out about 0.2 eV too small. The other two, with silicon and copper chloride, came out 0.6 eV too small, and silicon-rich layers were left out of these rules after that was seen. Ten were measured on (001), where the offset depends on the interface's make-up, and all were calculated on (110). Barriers for electrons missed by 0.34 on average, their changes were no better than predicting none, and the gaps weren't scored.", "properties": {"barrier for holes": {"bar": "missed, with values 0.38 eV off on average against a bar of 0.34, though its error in a change is 0.17 where predicting no change has 0.49", "least_change_taken_as_resolved": "0.65 eV"}}, "failed": {"barrier for electrons": "an error in a change of 0.34 eV, against a bar of 0.17 and 0.33 for predicting no change"}}, "limits": "The atoms are at rest and the interfaces abrupt. Each layer is taken as coherent and uniform, whether or not it could be grown so. This method's gaps are mostly too small, by up to about 0.3 eV in cubic III–V compounds, 0.5 in cubic II–VI ones and 0.9 in ZnO, so it can close a narrow gap that is really open. Real interfaces between families mix and dope each other, which is left out. Against the centre of the top levels in cells of 256 atoms, in r²SCAN without spin–orbit coupling, an alloy's valence edge was mostly within 0.04 eV, but up to 0.12 too low in alloys of very unlike anions, whose highest, partly localised level lay up to 0.18 above it. The small cell also mixes the valleys, so the conduction edge can lie 0.3 eV above the cell's lowest level, and is then uncertain by about 0.1.", "definition": "A barrier is the step in energy that a carrier meets in passing from the first layer into the second, as the mean of the superlattice's two interfaces. For electrons it is the second layer's conduction edge less the first's, and for holes the first layer's valence edge less the second's.", "barriers_eV": {"HSE06": {"electrons": 0.865, "holes": -1.359}, "HSE06 with spin–orbit coupling": {"electrons": 0.865, "holes": -1.463}}, "alignment_as_calculated": "of type III (a broken gap), with electrons in the first layer and holes in the second, whose edges overlap by 0.22 eV (within the method's error of touching)", "first_layer": {"material": "Hg0.1875Cd0.6875Mg0.125Se", "cell": "one special quasirandom structure of 32 atoms", "unstrained_a_by_Vegards_law_A": 6.102, "mean_strain_in_plane_percent": 0.11, "strain_along_growth_axis_percent": -0.16, "mean_tensile_stress_in_plane_GPa": 0.1, "mean_bond_lengths_A": {"Cd–Se": 2.648, "Hg–Se": 2.67, "Mg–Se": 2.576}, "band_gap_eV": {"HSE06": 1.346, "HSE06 with spin–orbit coupling": 1.243}, "HSE06_valleys_above_conduction_edge_eV": {"Γ": [0.0], "L": [1.81, 1.81, 1.81, 1.82], "X": [2.56, 2.56, 2.54], "Δ": [2.67, 2.66, 2.64]}, "splitting_of_top_two_valence_bands_from_its_parents_under_this_strain_eV": 0.007, "small_cells_own_highest_level_above_the_valence_edge_eV": 0.009, "structure_before_relaxing": {"cell_A": [[8.639, 0.0, 0.0], [0.0, 12.218, 0.0], [0.0, 0.0, 8.624]], "symbols": ["Hg", "Se", "Hg", "Se", "Cd", "Se", "Cd", "Se", "Mg", "Se", "Hg", "Se", "Cd", "Se", "Cd", "Se", "Cd", "Se", "Cd", "Se", "Cd", "Se", "Cd", "Se", "Cd", "Se", "Mg", "Se", "Cd", "Se", "Cd", "Se"], "positions_A": [[0.0, 0.0, 1.078], [0.0, 1.527, 3.234], [2.16, 3.054, 3.234], [2.16, 4.582, 1.078], [0.0, 0.0, 5.39], [0.0, 1.527, 7.546], [2.16, 3.054, 7.546], [2.16, 4.582, 5.39], [0.0, 6.109, 1.078], [0.0, 7.636, 3.234], [2.16, 9.164, 3.234], [2.16, 10.691, 1.078], [0.0, 6.109, 5.39], [0.0, 7.636, 7.546], [2.16, 9.164, 7.546], [2.16, 10.691, 5.39], [4.32, 0.0, 1.078], [4.32, 1.527, 3.234], [6.48, 3.054, 3.234], [6.48, 4.582, 1.078], [4.32, 0.0, 5.39], [4.32, 1.527, 7.546], [6.48, 3.054, 7.546], [6.48, 4.582, 5.39], [4.32, 6.109, 1.078], [4.32, 7.636, 3.234], [6.48, 9.164, 3.234], [6.48, 10.691, 1.078], [4.32, 6.109, 5.39], [4.32, 7.636, 7.546], [6.48, 9.164, 7.546], [6.48, 10.691, 5.39]]}, "structure_after_relaxing": {"cell_A": [[8.639, 0.0, 0.0], [0.0, 12.218, 0.0], [0.0, 0.0, 8.616]], "symbols": ["Hg", "Se", "Hg", "Se", "Cd", "Se", "Cd", "Se", "Mg", "Se", "Hg", "Se", "Cd", "Se", "Cd", "Se", "Cd", "Se", "Cd", "Se", "Cd", "Se", "Cd", "Se", "Cd", "Se", "Mg", "Se", "Cd", "Se", "Cd", "Se"], "positions_A": [[-0.023, -0.016, 1.076], [-0.017, 1.529, 3.245], [2.156, 3.075, 3.221], [2.116, 4.654, 1.064], [-0.017, -0.025, 5.385], [-0.004, 1.534, 7.523], [2.16, 3.064, 7.554], [2.158, 4.613, 5.401], [-0.0, 6.126, 1.09], [-0.063, 7.624, 3.185], [2.154, 9.13, 3.23], [2.169, 10.687, 1.063], [-0.011, 6.133, 5.38], [-0.007, 7.595, 7.592], [2.143, 9.134, 7.539], [2.158, 10.688, 5.4], [4.33, -0.007, 1.078], [4.332, 1.528, 3.23], [6.477, 3.077, 3.218], [6.538, 4.632, 1.078], [4.336, -0.017, 5.385], [4.323, 1.531, 7.541], [6.479, 3.069, 7.556], [6.479, 4.586, 5.388], [4.333, 6.109, 1.087], [4.395, 7.667, 3.228], [6.503, 9.154, 3.222], [6.457, 10.631, 1.119], [4.327, 6.123, 5.374], [4.321, 7.636, 7.54], [6.49, 9.156, 7.534], [6.481, 10.633, 5.332]]}}, "second_layer": {"material": "In0.125Al0.125Ga0.75Sb", "cell": "one special quasirandom structure of 32 atoms", "unstrained_a_by_Vegards_law_A": 6.168, "mean_strain_in_plane_percent": -0.96, "strain_along_growth_axis_percent": 0.66, "mean_tensile_stress_in_plane_GPa": -1.1, "mean_bond_lengths_A": {"Al–Sb": 2.657, "Ga–Sb": 2.643, "In–Sb": 2.769}, "band_gap_eV": {"HSE06": 0.852, "HSE06 with spin–orbit coupling": 0.645}, "HSE06_valleys_above_conduction_edge_eV": {"Γ": [0.0], "L": [0.26, 0.26, 0.12, 0.1], "Δ": [0.53, 0.52, 0.42], "X": [0.6, 0.61, 0.47]}, "splitting_of_top_two_valence_bands_from_its_parents_under_this_strain_eV": 0.076, "small_cells_own_highest_level_above_the_valence_edge_eV": -0.004, "structure_before_relaxing": {"cell_A": [[8.639, 0.0, 0.0], [0.0, 12.218, 0.0], [0.0, 0.0, 8.773]], "symbols": ["Al", "Sb", "Ga", "Sb", "Ga", "Sb", "Ga", "Sb", "Ga", "Sb", "Ga", "Sb", "Ga", "Sb", "Ga", "Sb", "In", "Sb", "Ga", "Sb", "Ga", "Sb", "In", "Sb", "Ga", "Sb", "Ga", "Sb", "Ga", "Sb", "Al", "Sb"], "positions_A": [[0.0, 0.0, 1.097], [0.0, 1.527, 3.29], [2.16, 3.054, 3.29], [2.16, 4.582, 1.097], [0.0, 0.0, 5.483], [0.0, 1.527, 7.677], [2.16, 3.054, 7.677], [2.16, 4.582, 5.483], [0.0, 6.109, 1.097], [0.0, 7.636, 3.29], [2.16, 9.164, 3.29], [2.16, 10.691, 1.097], [0.0, 6.109, 5.483], [0.0, 7.636, 7.677], [2.16, 9.164, 7.677], [2.16, 10.691, 5.483], [4.32, 0.0, 1.097], [4.32, 1.527, 3.29], [6.48, 3.054, 3.29], [6.48, 4.582, 1.097], [4.32, 0.0, 5.483], [4.32, 1.527, 7.677], [6.48, 3.054, 7.677], [6.48, 4.582, 5.483], [4.32, 6.109, 1.097], [4.32, 7.636, 3.29], [6.48, 9.164, 3.29], [6.48, 10.691, 1.097], [4.32, 6.109, 5.483], [4.32, 7.636, 7.677], [6.48, 9.164, 7.677], [6.48, 10.691, 5.483]]}, "structure_after_relaxing": {"cell_A": [[8.639, 0.0, 0.0], [0.0, 12.218, 0.0], [0.0, 0.0, 8.78]], "symbols": ["Al", "Sb", "Ga", "Sb", "Ga", "Sb", "Ga", "Sb", "Ga", "Sb", "Ga", "Sb", "Ga", "Sb", "Ga", "Sb", "In", "Sb", "Ga", "Sb", "Ga", "Sb", "In", "Sb", "Ga", "Sb", "Ga", "Sb", "Ga", "Sb", "Al", "Sb"], "positions_A": [[0.019, -0.015, 1.119], [0.004, 1.532, 3.303], [2.144, 3.09, 3.311], [2.16, 4.57, 1.099], [0.015, -0.013, 5.467], [0.086, 1.444, 7.674], [2.139, 3.086, 7.662], [2.146, 4.599, 5.485], [0.021, 6.133, 1.116], [0.017, 7.628, 3.307], [2.149, 9.145, 3.309], [2.083, 10.572, 1.105], [0.019, 6.139, 5.473], [0.003, 7.598, 7.671], [2.144, 9.136, 7.659], [2.159, 10.661, 5.47], [4.306, -0.008, 1.118], [4.321, 1.607, 3.38], [6.5, 3.093, 3.316], [6.48, 4.652, 1.188], [4.304, -0.013, 5.461], [4.232, 1.52, 7.588], [6.499, 3.091, 7.669], [6.488, 4.681, 5.404], [4.299, 6.135, 1.115], [4.306, 7.649, 3.295], [6.494, 9.143, 3.314], [6.561, 10.602, 1.109], [4.296, 6.139, 5.471], [4.31, 7.617, 7.68], [6.488, 9.147, 7.666], [6.479, 10.691, 5.477]]}}, "superlattice_before_relaxing": {"cell_A": [[8.639, 0.0, 0.0], [0.0, 12.218, 0.0], [0.0, 0.0, 34.792]], "symbols": ["Hg", "Se", "Hg", "Se", "Cd", "Se", "Cd", "Se", "Mg", "Se", "Hg", "Se", "Cd", "Se", "Cd", "Se", "Cd", "Se", "Cd", "Se", "Cd", "Se", "Cd", "Se", "Cd", "Se", "Mg", "Se", "Cd", "Se", "Cd", "Se", "Hg", "Se", "Hg", "Se", "Cd", "Se", "Cd", "Se", "Mg", "Se", "Hg", "Se", "Cd", "Se", "Cd", "Se", "Cd", "Se", "Cd", "Se", "Cd", "Se", "Cd", "Se", "Cd", "Se", "Mg", "Se", "Cd", "Se", "Cd", "Se", "Al", "Sb", "Ga", "Sb", "Ga", "Sb", "Ga", "Sb", "Ga", "Sb", "Ga", "Sb", "Ga", "Sb", "Ga", "Sb", "In", "Sb", "Ga", "Sb", "Ga", "Sb", "In", "Sb", "Ga", "Sb", "Ga", "Sb", "Ga", "Sb", "Al", "Sb", "Al", "Sb", "Ga", "Sb", "Ga", "Sb", "Ga", "Sb", "Ga", "Sb", "Ga", "Sb", "Ga", "Sb", "Ga", "Sb", "In", "Sb", "Ga", "Sb", "Ga", "Sb", "In", "Sb", "Ga", "Sb", "Ga", "Sb", "Ga", "Sb", "Al", "Sb"], "positions_A": [[8.617, 12.202, 1.076], [8.623, 1.529, 3.245], [2.156, 3.075, 3.221], [2.116, 4.654, 1.064], [8.622, 12.193, 5.385], [8.635, 1.534, 7.523], [2.16, 3.064, 7.554], [2.158, 4.613, 5.401], [8.639, 6.126, 1.09], [8.576, 7.624, 3.185], [2.154, 9.13, 3.23], [2.169, 10.687, 1.063], [8.628, 6.133, 5.38], [8.633, 7.595, 7.592], [2.143, 9.134, 7.539], [2.158, 10.688, 5.4], [4.33, 12.211, 1.078], [4.332, 1.528, 3.23], [6.477, 3.077, 3.218], [6.538, 4.632, 1.078], [4.336, 12.201, 5.385], [4.323, 1.531, 7.541], [6.479, 3.069, 7.556], [6.479, 4.586, 5.388], [4.333, 6.109, 1.087], [4.395, 7.667, 3.228], [6.503, 9.154, 3.222], [6.457, 10.631, 1.119], [4.327, 6.123, 5.374], [4.321, 7.636, 7.54], [6.49, 9.156, 7.534], [6.481, 10.633, 5.332], [8.617, 12.202, 9.692], [8.623, 1.529, 11.861], [2.156, 3.075, 11.837], [2.116, 4.654, 9.68], [8.622, 12.193, 14.001], [8.635, 1.534, 16.139], [2.16, 3.064, 16.17], [2.158, 4.613, 14.017], [8.639, 6.126, 9.706], [8.576, 7.624, 11.801], [2.154, 9.13, 11.846], [2.169, 10.687, 9.679], [8.628, 6.133, 13.996], [8.633, 7.595, 16.208], [2.143, 9.134, 16.155], [2.158, 10.688, 14.016], [4.33, 12.211, 9.694], [4.332, 1.528, 11.846], [6.477, 3.077, 11.834], [6.538, 4.632, 9.694], [4.336, 12.201, 14.001], [4.323, 1.531, 16.157], [6.479, 3.069, 16.173], [6.479, 4.586, 14.004], [4.333, 6.109, 9.703], [4.395, 7.667, 11.844], [6.503, 9.154, 11.838], [6.457, 10.631, 9.735], [4.327, 6.123, 13.99], [4.321, 7.636, 16.156], [6.49, 9.156, 16.15], [6.481, 10.633, 13.948], [0.019, 12.203, 18.351], [0.004, 1.532, 20.535], [2.144, 3.09, 20.544], [2.16, 4.57, 18.331], [0.015, 12.205, 22.699], [0.086, 1.444, 24.907], [2.139, 3.086, 24.894], [2.146, 4.599, 22.717], [0.021, 6.133, 18.348], [0.017, 7.628, 20.539], [2.149, 9.145, 20.541], [2.083, 10.572, 18.337], [0.019, 6.139, 22.705], [0.003, 7.598, 24.903], [2.144, 9.136, 24.891], [2.159, 10.661, 22.702], [4.306, 12.21, 18.35], [4.321, 1.607, 20.612], [6.5, 3.093, 20.548], [6.48, 4.652, 18.42], [4.304, 12.205, 22.693], [4.232, 1.52, 24.821], [6.499, 3.091, 24.902], [6.488, 4.681, 22.636], [4.299, 6.135, 18.347], [4.306, 7.649, 20.528], [6.494, 9.143, 20.546], [6.561, 10.602, 18.341], [4.296, 6.139, 22.703], [4.31, 7.617, 24.912], [6.488, 9.147, 24.898], [6.479, 10.691, 22.71], [0.019, 12.203, 27.131], [0.004, 1.532, 29.316], [2.144, 3.09, 29.324], [2.16, 4.57, 27.111], [0.015, 12.205, 31.479], [0.086, 1.444, 33.687], [2.139, 3.086, 33.674], [2.146, 4.599, 31.497], [0.021, 6.133, 27.128], [0.017, 7.628, 29.319], [2.149, 9.145, 29.321], [2.083, 10.572, 27.117], [0.019, 6.139, 31.485], [0.003, 7.598, 33.683], [2.144, 9.136, 33.671], [2.159, 10.661, 31.482], [4.306, 12.21, 27.13], [4.321, 1.607, 29.392], [6.5, 3.093, 29.328], [6.48, 4.652, 27.2], [4.304, 12.205, 31.473], [4.232, 1.52, 33.601], [6.499, 3.091, 33.682], [6.488, 4.681, 31.416], [4.299, 6.135, 27.127], [4.306, 7.649, 29.308], [6.494, 9.143, 29.326], [6.561, 10.602, 27.121], [4.296, 6.139, 31.483], [4.31, 7.617, 33.692], [6.488, 9.147, 33.678], [6.479, 10.691, 31.49]]}, "superlattice_after_relaxing": {"cell_A": [[8.639, 0.0, 0.0], [0.0, 12.218, 0.0], [0.0, 0.0, 34.792]], "symbols": ["Hg", "Se", "Hg", "Se", "Cd", "Se", "Cd", "Se", "Mg", "Se", "Hg", "Se", "Cd", "Se", "Cd", "Se", "Cd", "Se", "Cd", "Se", "Cd", "Se", "Cd", "Se", "Cd", "Se", "Mg", "Se", "Cd", "Se", "Cd", "Se", "Hg", "Se", "Hg", "Se", "Cd", "Se", "Cd", "Se", "Mg", "Se", "Hg", "Se", "Cd", "Se", "Cd", "Se", "Cd", "Se", "Cd", "Se", "Cd", "Se", "Cd", "Se", "Cd", "Se", "Mg", "Se", "Cd", "Se", "Cd", "Se", "Al", "Sb", "Ga", "Sb", "Ga", "Sb", "Ga", "Sb", "Ga", "Sb", "Ga", "Sb", "Ga", "Sb", "Ga", "Sb", "In", "Sb", "Ga", "Sb", "Ga", "Sb", "In", "Sb", "Ga", "Sb", "Ga", "Sb", "Ga", "Sb", "Al", "Sb", "Al", "Sb", "Ga", "Sb", "Ga", "Sb", "Ga", "Sb", "Ga", "Sb", "Ga", "Sb", "Ga", "Sb", "Ga", "Sb", "In", "Sb", "Ga", "Sb", "Ga", "Sb", "In", "Sb", "Ga", "Sb", "Ga", "Sb", "Ga", "Sb", "Al", "Sb"], "positions_A": [[8.662, 12.206, 0.84], [8.62, 1.286, 3.228], [2.146, 2.822, 3.167], [2.145, 4.472, 0.999], [8.629, 11.993, 5.396], [8.641, 1.322, 7.543], [2.16, 2.866, 7.515], [2.161, 4.396, 5.344], [8.668, 5.966, 1.136], [8.576, 7.433, 3.23], [2.161, 8.921, 3.183], [2.142, 10.486, 1.001], [8.635, 5.92, 5.412], [8.639, 7.389, 7.611], [2.15, 8.93, 7.511], [2.159, 10.478, 5.367], [4.3, 12.038, 1.055], [4.338, 1.302, 3.255], [6.487, 2.839, 3.234], [6.515, 4.551, 1.181], [4.337, 11.986, 5.413], [4.326, 1.332, 7.547], [6.487, 2.863, 7.55], [6.482, 4.379, 5.385], [4.31, 6.09, 0.989], [4.399, 7.476, 3.258], [6.5, 8.951, 3.19], [6.494, 10.481, 1.07], [4.327, 5.912, 5.394], [4.326, 7.428, 7.559], [6.496, 8.951, 7.506], [6.488, 10.427, 5.3], [8.613, 12.003, 9.733], [8.629, 1.315, 11.917], [2.158, 2.874, 11.798], [2.121, 4.455, 9.649], [8.63, 11.956, 14.053], [8.637, 1.376, 16.204], [2.16, 3.007, 16.229], [2.154, 4.419, 13.981], [8.644, 5.918, 9.717], [8.568, 7.424, 11.802], [2.151, 8.921, 11.808], [2.166, 10.483, 9.655], [8.63, 5.926, 13.995], [8.636, 7.428, 16.212], [2.146, 9.022, 16.245], [2.162, 10.455, 14.002], [4.331, 12.0, 9.69], [4.332, 1.324, 11.833], [6.483, 2.862, 11.805], [6.546, 4.432, 9.683], [4.331, 11.968, 13.969], [4.317, 1.437, 16.038], [6.475, 2.998, 16.208], [6.484, 4.393, 13.959], [4.34, 5.913, 9.738], [4.394, 7.46, 11.892], [6.494, 8.948, 11.821], [6.457, 10.418, 9.719], [4.328, 5.916, 14.052], [4.321, 7.46, 16.245], [6.492, 9.04, 16.217], [6.481, 10.414, 13.926], [-0.007, 12.396, 18.318], [-0.002, 1.727, 20.512], [2.135, 3.287, 20.609], [2.161, 4.723, 18.401], [0.015, 12.392, 22.669], [0.085, 1.642, 24.873], [2.138, 3.283, 24.93], [2.143, 4.802, 22.762], [-0.005, 6.216, 18.385], [0.004, 7.829, 20.507], [2.142, 9.362, 20.545], [2.06, 10.787, 18.354], [0.017, 6.345, 22.688], [-0.002, 7.799, 24.898], [2.142, 9.334, 24.92], [2.154, 10.843, 22.727], [4.324, 12.357, 18.35], [4.318, 1.808, 20.589], [6.5, 3.293, 20.575], [6.476, 4.715, 18.367], [4.293, 12.396, 22.671], [4.227, 1.712, 24.809], [6.495, 3.286, 24.916], [6.483, 4.887, 22.653], [4.323, 6.226, 18.402], [4.311, 7.86, 20.5], [6.493, 9.364, 20.58], [6.576, 10.768, 18.362], [4.29, 6.346, 22.68], [4.309, 7.82, 24.893], [6.485, 9.35, 24.933], [6.474, 10.89, 22.747], [0.015, 12.402, 27.091], [0.002, 1.741, 29.26], [2.144, 3.293, 29.349], [2.158, 4.773, 27.136], [0.009, 12.391, 31.388], [0.075, 1.677, 33.545], [2.192, 3.209, 33.648], [2.154, 4.81, 31.523], [0.015, 6.331, 27.121], [0.015, 7.816, 29.32], [2.143, 9.346, 29.347], [2.079, 10.775, 27.139], [0.018, 6.369, 31.516], [-0.004, 7.743, 33.745], [2.135, 9.257, 33.638], [2.165, 10.873, 31.506], [4.307, 12.41, 27.129], [4.32, 1.808, 29.398], [6.497, 3.297, 29.355], [6.475, 4.85, 27.217], [4.313, 12.425, 31.491], [4.229, 1.583, 33.726], [6.434, 3.232, 33.682], [6.485, 4.89, 31.451], [4.298, 6.335, 27.096], [4.304, 7.855, 29.263], [6.495, 9.339, 29.371], [6.561, 10.799, 27.158], [4.3, 6.357, 31.427], [4.329, 7.807, 33.618], [6.507, 9.315, 33.727], [6.477, 10.888, 31.541]]}, "run_times": ["r²SCAN+rVV10 relaxation of a strained layer in VASP, 2 runs (32 atoms): 2,062 to 2,251 s each on 16 vCPUs (AMD EPYC).", "r²SCAN and HSE06 levels of a strained layer in VASP, 2 runs (32 atoms): 1,986 to 3,128 s each on 16 vCPUs (AMD EPYC, Intel Xeon).", "r²SCAN levels of a strained layer, without and with spin–orbit coupling, in VASP, 2 runs (32 atoms): 884 to 1,537 s each on 16 vCPUs (AMD EPYC, Intel Xeon).", "r²SCAN relaxation of the superlattice in VASP (128 atoms): 3,081 s on 60 vCPUs (Intel Xeon)."]}